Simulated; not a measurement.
{"formula": "VS2", "space_group": "P6_3/mmc", "property": "altermagnetism and spin splitting", "method": {"name": "r²SCAN+rVV10", "program": "dft", "known_error": "Its classing of a given order agreed with a second analysis for all 137 antiferromagnets in our tests, so it is as sure as the calculated order and structure."}, "notes": ["The remaining notes are on the crystal's structure and ground state.", "r²SCAN+rVV10 can choose the wrong magnetic order, or give one to a crystal that really has none."], "caution": "The crystal's structure or ground state is in some doubt; see the notes after the results.", "values": {"is_altermagnet": false, "largest_spin_moment_within_a_sphere_μB": 0.92}, "structure": {"cell": {"a": 3.174, "c": 12.196}, "sites": [["V", "2c", "1/3", "2/3", 0.25], ["S", "4f", "1/3", "2/3", 0.6286]], "relaxed_in": "r²SCAN+rVV10", "starting_structure": "a calculated one from the Alexandria database"}, "ground_state": {"method": "r²SCAN+rVV10", "program": "dft", "energy_above_hull_meV_per_atom": 14, "magnetic_order": "antiferromagnetic"}, "notes_on_the_results": {"notes": ["In the calculated order, spins are parallel out to 6.35 Å, and opposed in all of the V–V pairs at 6.37 Å and in all at 7.11 Å. The real crystal's pattern can be another.", "It isn't an altermagnet, since an inversion takes one spin's atoms to the other's, which makes the two spins' bands the same at every k-point. None of the orders that were searched is one.", "The remaining notes are on the crystal's structure and ground state.", "Calculated moments can open a gap as narrow as this crystal's in one that is really a metal, as r²SCAN's do in TaSe₂, though a real gap may also be wider."]}}